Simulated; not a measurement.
{"title": "an adsorbed RuO₂ taking O from the terrace, and leaving as RuO₃, on Ru(10-10) with 9 O on the cell's terrace", "sort": "a metal adatom's uptake of a ligand, and its desorption", "process": "chemical etching, by neutral molecules or atoms in a vacuum, with no ions, light or solvent", "equation": "*RuO₂ + *O → RuO₃(g)", "notation": "A star marks an atom or group that is bound to the metal, and (g) one molecule in the gas. The adatom is written with every ligand that touches it, whether or not that also touches the terrace.", "surface": "Ru(10-10), with one Ru adatom as *RuO₂, and 9 further O on the terrace in each cell (9.8 per nm²). A learned potential relaxed 240 arrangements, and DFT 3 of the lowest that have just those ligands on the adatom, a further O near it and a whole terrace. The lowest that kept those ligands and the terrace in DFT is used, and another form may be lower.", "series": [{"series": "A metal's adatom takes a ligand from the terrace and desorbs (the element that it takes: O; the atoms of that element that it already has: 2; its other ligands, which are O atoms: 0; the atoms of that element on the cell's terrace: 9)", "what_changes": "the metal and its face", "here": "Ru on Ru(10-10)"}, {"series": "A metal's adatom takes a ligand from the terrace and desorbs (the metal and its face: Ru on Ru(10-10); the element that it takes: O; its other ligands, which are O atoms: 0; the atoms of that element on the cell's terrace: 9)", "what_changes": "the atoms of that element that it already has", "here": 2}, {"series": "A metal's adatom takes a ligand from the terrace and desorbs (the metal and its face: Ru on Ru(10-10); the element that it takes: O; the atoms of that element that it already has: 2; its other ligands, which are O atoms: 0)", "what_changes": "the atoms of that element on the cell's terrace", "here": 9}], "method": {"slab": "The slab was cut from the bulk crystal, with 8 atomic layers. The lowest 4 are held at the bulk's places. For this record DFT relaxed all but the 32 held atoms of the slab's 76 (Ru₆₅O₁₁), in a periodic cell of 10.79 by 10.07 Å at 122° (0.92 nm²) that is 22.5 Å high.", "dft": "Plane-wave PAW DFT, with a cutoff of 540 eV (around which the plane waves fade out), a 3×3 mesh of k-points centred on Γ, Gaussian smearing of 0.2 eV and a dipole correction. Each gas is one molecule in a box, at the same cutoff. Structures were converged on r²SCAN+rVV10's own forces, to 0.03 eV/Å unless a doubt says otherwise, by our optimiser, in which a learned potential only chooses the next point. Each energy is then a single point with a search for lower electronic states, magnetic ones included. The values in rev-vdW-DF2 and RPBE are such single points on r²SCAN+rVV10's structures, and not those methods' own minima or saddles. RPBE has no dispersion term, so can put a state that dispersion binds, as it does a large adsorbed molecule, far too high.", "search": "Paths were searched with the potential PET-MAD (PET-MAD-S 1.6, learned from r²SCAN without spin), with D3(BJ) added. From 8 choices of reacting atoms it relaxed 384 poses with the bonds half made, tried to climb from 34 of them to saddles, and drove the bonds from 40 other starts, and found 50 paths, repeats included. The choices were of these sorts: with O pulled along the terrace; with O pulled off the terrace. 3 of the lowest paths were then tried in DFT. The record gives the lowest, preferring those without side reactions. Each saddle has a negative curvature in DFT, and was followed down on both sides. A lower path, or another reaction altogether, may exist. Beside those counts, a second search from 60 new starts, with another learned potential, offered DFT two further paths. Lastly, a learned potential tried 210 hops, turns and uptakes, in search of a lower route, with any minima that the terrace's symmetry or an exchange of like atoms relates taken as one. That gave none.", "zero_point_terms": "They are harmonic, from the vibrations of 9 atoms at and around the reacting bonds, with all the others held.", "warnings": "The optimiser's points go through the program's interface for dynamics, which can warn of a trajectory's energy whenever the search jumps to an unrelated structure. A real change of electronic state at a given structure shows against its single point, and is then listed as a doubt."}, "known_errors": ["This sort of step hasn't been checked against measurements. In a related check of 14 measured bonds of H, O, Cl and I atoms to metals, r²SCAN+rVV10 overbound by a mean 12% (28% in the four with a halogen), where RPBE erred by 5%.", "In 25 such steps whose site and path were searched again, from other seeds and harder, the barrier moved by a mean 0.09 eV (16%). It fell by 0.1 to 0.2 eV in four, and rose by 0.1 to 0.5 eV in six. ", "Energies are electronic ones, extrapolated to no smearing, with no zero-point, thermal or entropy terms and no spin–orbit coupling. They hold for this slab and coverage, and the slab's size wasn't varied for this case.", "The adatom stands for one that a step edge, an ion or earlier etching has supplied, and the cost of making it isn't included. Real metals often etch through a thicker reacted layer, or as dimers and trimers, which weren't calculated."], "doubts": ["Some of these results are doubtful; see the notes after them."], "reacting_bonds": {"mechanism_searched": "The adatom binds one more O, which may also stay bound to the terrace. The path ends at the adsorbed RuO₃, if that has a minimum, and the desorption is then given only as an energy.", "bonds_to_form": ["Ru65–O72"], "bonds_free_to_break_or_stay": ["Ru61–O72", "Ru59–O72", "Ru56–O72"]}, "outcome": "Three saddles were found on the path. The step's largest rise is from the path's end to the products apart. The barrier's saddle is that of the approach across the terrace, with the new bond's atoms still 3.5 Å apart. At the path's end the new ligand is on 2 terrace atoms.", "values": [{"quantity": "barrier", "definition": "The energy of saddle 2 less that of the surface before the step. It's the path's largest rise from a minimum to a later saddle.", "eV": {"r²SCAN+rVV10": 0.41, "rev-vdW-DF2": 0.43, "RPBE": 0.52}, "agreement": "The slab's 2 methods with dispersion span 0.02 eV, or 5% of r²SCAN+rVV10's value.", "zero_point_term_to_add_eV": {"r²SCAN+rVV10": -0.02}}, {"quantity": "reverse barrier", "definition": "The energy of saddle 2 less that of the path's end. It's the largest such rise on the way back from the path's end, from a minimum that has the new bond, and before any clearly lower one that lacks it.", "eV": {"r²SCAN+rVV10": 0.55, "rev-vdW-DF2": 0.48, "RPBE": 0.42}, "agreement": "The slab's 2 methods with dispersion span 0.07 eV, or 13% of r²SCAN+rVV10's value.", "zero_point_term_to_add_eV": {"r²SCAN+rVV10": -0.03}}, {"quantity": "largest rise", "definition": "Each method's own largest rise from one state to a later one, between the reactants and the products, among the states that it calculated. In r²SCAN+rVV10 it's from the path's end to the products apart.", "eV": {"r²SCAN+rVV10": 3.6, "rev-vdW-DF2": 2.99, "RPBE": 1.38}, "agreement": "The slab's 2 methods with dispersion span 0.61 eV, or 17% of r²SCAN+rVV10's value.", "zero_point_term_to_add_eV": {"r²SCAN+rVV10": -0.05}}, {"quantity": "reaction energy", "definition": "The energy of the products apart less that of the surface before the step. It's negative where the step releases energy. The surface after is the lowest of 4 relaxed forms.", "eV": {"r²SCAN+rVV10": 3.46, "rev-vdW-DF2": 2.94, "RPBE": 1.38}, "agreement": "The slab's 2 methods with dispersion agree on the sign, and span 0.52 eV, or 15% of r²SCAN+rVV10's value. RPBE, without dispersion, has the same sign as r²SCAN+rVV10.", "zero_point_term_to_add_eV": {"r²SCAN+rVV10": -0.05}}, {"quantity": "reaction energy before anything leaves", "definition": "The energy of the path's end less that of the surface before the step. The path's end may not be the adsorbed product's lowest form.", "eV": {"r²SCAN+rVV10": -0.15, "rev-vdW-DF2": -0.06, "RPBE": 0.1}, "agreement": "The slab's 2 methods with dispersion agree on the sign, and span 0.09 eV, or 60% of r²SCAN+rVV10's value. RPBE, without dispersion, has the opposite sign to r²SCAN+rVV10.", "zero_point_term_to_add_eV": {"r²SCAN+rVV10": 0.0}}, {"quantity": "desorption energy of what leaves", "definition": "The energy of the products apart less that of the path's end. It includes the surface's relaxation afterwards, and no barrier to it was searched for. The path's end may not be the adsorbed product's lowest form.", "eV": {"r²SCAN+rVV10": 3.6, "rev-vdW-DF2": 2.99, "RPBE": 1.28}, "agreement": "The slab's 2 methods with dispersion agree on the sign, and span 0.61 eV, or 17% of r²SCAN+rVV10's value. RPBE, without dispersion, has the same sign as r²SCAN+rVV10.", "zero_point_term_to_add_eV": {"r²SCAN+rVV10": -0.05}}, {"quantity": "reaction energy to the lowest adsorbed product found", "definition": "The energy of the lowest adsorbed product found, less that of the surface before the step. It came from a later check, which compared the minima that DFT had already met with any new ones that a learned potential proposed and DFT relaxed. No path to it is given. In it the adatom is on 3 terrace atoms, and has O at 1.81 Å (on 1 terrace atom), O at 1.81 Å (on 1 terrace atom) and O at 1.88 Å (on 2 terrace atoms).", "eV": {"r²SCAN+rVV10": -0.66, "rev-vdW-DF2": -0.64, "RPBE": -0.6}, "agreement": "The slab's 2 methods with dispersion agree on the sign, and span 0.02 eV, or 3% of r²SCAN+rVV10's value. RPBE, without dispersion, has the same sign as r²SCAN+rVV10."}, {"quantity": "desorption energy from the lowest adsorbed product found", "definition": "The energy of the products apart less that of this adsorbed product. No barrier to it was searched for.", "eV": {"r²SCAN+rVV10": 4.11, "rev-vdW-DF2": 3.57, "RPBE": 1.97}, "agreement": "The slab's 2 methods with dispersion agree on the sign, and span 0.54 eV, or 13% of r²SCAN+rVV10's value. RPBE, without dispersion, has the same sign as r²SCAN+rVV10."}], "rate_constants": {"about": "log₁₀ of rates in s⁻¹ over one saddle at one site, by harmonic transition-state theory. Each takes its method's energies, and r²SCAN+rVV10's quantum vibrations of the atoms that the zero-point terms cover, with those under 50 cm⁻¹ raised to that. The spread is that of the methods with dispersion. It isn't the whole error, since tunnelling, other paths, anharmonic motion and the other atoms' entropy are left out. None is given where a barrier is too low for the theory, or from a molecule that the method binds by under 3kT. They haven't been checked against measurements, and aren't rates of growth or etching.", "tables": [{"of": "From the surface before the step over saddle 2. The products lie above this saddle, so the whole step can be far slower.", "rates": [{"celsius": 25, "log10_per_second": {"r²SCAN+rVV10": 6.3, "rev-vdW-DF2": 5.9, "RPBE": 4.4}, "spread_in_decades": 0.4}, {"celsius": 250, "log10_per_second": {"r²SCAN+rVV10": 9.2, "rev-vdW-DF2": 9.0, "RPBE": 8.1}, "spread_in_decades": 0.2}, {"celsius": 600, "log10_per_second": {"r²SCAN+rVV10": 10.8, "rev-vdW-DF2": 10.6, "RPBE": 10.1}, "spread_in_decades": 0.2}]}, {"of": "Backwards from the path's end over saddle 2.", "rates": [{"celsius": 25, "log10_per_second": {"r²SCAN+rVV10": 4.1, "rev-vdW-DF2": 5.3, "RPBE": 6.4}, "spread_in_decades": 1.2}, {"celsius": 250, "log10_per_second": {"r²SCAN+rVV10": 8.1, "rev-vdW-DF2": 8.7, "RPBE": 9.4}, "spread_in_decades": 0.6}, {"celsius": 600, "log10_per_second": {"r²SCAN+rVV10": 10.2, "rev-vdW-DF2": 10.6, "RPBE": 11.0}, "spread_in_decades": 0.4}]}]}, "notes": ["In the surface after the step the other adsorbed O atoms are in the lowest arrangement that was relaxed for this record, so the energies to the gas include their rearranging.", "In rev-vdW-DF2 the atoms' moments differ much from r²SCAN+rVV10's in the surface before the step, saddle 1, saddle 2, saddle 3, the path's end and the surface after the step.", "In RPBE the atoms' moments differ much from r²SCAN+rVV10's in the surface before the step, saddle 1, saddle 2, saddle 3, the path's end and the surface after the step."], "states": {"about": "All of these are r²SCAN+rVV10's, unless a key names another method. An atom's number is its place in the cell, and a bonded neighbour is any atom within about 1.3 times the sum of the covalent radii, which at a saddle can be a mere contact. Energies count from the surface before the step, with any arriving gas far away. An imaginary wavenumber is from DFT's curvature along a direction that the optimiser's model gave, so its size is a lower limit. Atoms' moments are Hirshfeld's. Where a molecule has no bound empty level, its LUMO is a state of its box. A d band's centre is taken from 10 eV below the Fermi level to 5 eV above. The dipole is the whole cell's, and is positive where its positive end is on top.", "in_order": [{"state": "the surface before the step", "is": "a minimum", "energy_eV": 0.0, "lengths_Å": {"Ru65–O72": 3.69, "Ru61–O72": 2.0, "Ru59–O72": 2.04, "Ru56–O72": 2.0}, "bonded_neighbours_Å": {"Ru56": "O72 2.00, 10 Ru at 2.60 to 2.71", "Ru59": "O76 1.87, O72 2.04, 8 Ru at 2.52 to 2.89", "Ru61": "O72 2.00, O67 2.00, 9 Ru at 2.55 to 2.89", "Ru65": "O66 1.77, O67 1.93, Ru55 2.43, Ru61 2.55, Ru60 2.68, Ru53 2.78", "O72": "Ru56 2.00, Ru61 2.00, Ru59 2.04"}, "bader_charges_e": {"Ru56": 0.3, "Ru59": 0.71, "Ru61": 0.52, "Ru65": 0.87, "O72": -0.82}, "moments_muB": {"cell": -0.1, "Ru56": 0.0, "Ru59": 0.01, "Ru61": -0.02, "Ru65": 0.11, "O72": 0.0}, "work_function_eV": 6.48, "d_band_centres_from_the_fermi_level_eV": {"Ru56": -2.12, "Ru59": -2.03, "Ru61": -2.04, "Ru65": -1.79}, "cell's_moment_by_method_muB": {"r²SCAN+rVV10": 0.1, "rev-vdW-DF2": 0.0, "RPBE": 0.0}, "dipole_e_Å": -0.82}, {"state": "the path's start", "is": "a minimum", "energy_eV": 0.0, "lengths_Å": {"Ru65–O72": 3.68, "Ru61–O72": 2.0, "Ru59–O72": 2.04, "Ru56–O72": 2.0}}, {"state": "saddle 1", "is": "a saddle", "energy_eV": 0.36, "lengths_Å": {"Ru65–O72": 3.56, "Ru61–O72": 1.97, "Ru59–O72": 2.01, "Ru56–O72": 2.02}, "angles_deg": {"Ru61–O72–Ru65": 44, "Ru59–O72–Ru65": 92, "Ru56–O72–Ru65": 125}, "imaginary_wavenumber_per_cm": 191, "bonded_neighbours_Å": {"Ru56": "O72 2.02, 10 Ru at 2.61 to 2.80", "Ru59": "O76 1.87, O72 2.01, 8 Ru at 2.50 to 2.97", "Ru61": "O72 1.97, O67 2.01, 9 Ru at 2.54 to 2.97", "Ru65": "O66 1.78, O67 1.93, Ru55 2.46, Ru61 2.54, Ru60 2.63, Ru53 2.76", "O72": "Ru61 1.97, Ru59 2.01, Ru56 2.02"}, "bader_charges_e": {"Ru56": 0.36, "Ru59": 0.73, "Ru61": 0.54, "Ru65": 0.86, "O72": -0.83}, "moments_muB": {"cell": -0.28, "Ru56": 0.0, "Ru59": 0.0, "Ru61": 0.0, "Ru65": -0.07, "O72": 0.0}, "work_function_eV": 6.4, "dipole_e_Å": -0.78}, {"state": "intermediate 1", "is": "a minimum", "energy_eV": 0.19, "lengths_Å": {"Ru65–O72": 3.51, "Ru61–O72": 1.96, "Ru59–O72": 1.99, "Ru56–O72": 2.02}, "other_bonds_since_the_reactants": "Ru56–O70 formed"}, {"state": "saddle 2", "is": "a saddle", "energy_eV": 0.41, "lengths_Å": {"Ru65–O72": 3.52, "Ru61–O72": 1.9, "Ru59–O72": 1.94, "Ru56–O72": 2.48}, "angles_deg": {"Ru61–O72–Ru65": 48, "Ru59–O72–Ru65": 112, "Ru56–O72–Ru65": 124}, "imaginary_wavenumber_per_cm": 214, "bonded_neighbours_Å": {"Ru56": "O70 2.03, 10 Ru at 2.64 to 2.77", "Ru59": "O76 1.88, O72 1.94, 8 Ru at 2.51 to 2.97", "Ru61": "O72 1.90, O67 2.04, 9 Ru at 2.59 to 2.97", "Ru65": "O66 1.77, O67 1.90, Ru55 2.42, Ru61 2.65, Ru60 2.74, Ru63 2.97, Ru62 2.98", "O72": "Ru61 1.90, Ru59 1.94"}, "bader_charges_e": {"Ru56": 0.34, "Ru59": 0.77, "Ru61": 0.59, "Ru65": 0.9, "O72": -0.8}, "moments_muB": {"cell": 0.47, "Ru56": 0.0, "Ru59": 0.01, "Ru61": -0.05, "Ru65": 0.46, "O72": 0.0}, "work_function_eV": 6.38, "dipole_e_Å": -0.77, "other_bonds_since_the_reactants": "Ru56–O70 formed"}, {"state": "intermediate 2", "is": "a minimum", "energy_eV": 0.19, "lengths_Å": {"Ru65–O72": 3.34, "Ru61–O72": 1.87, "Ru59–O72": 1.93, "Ru56–O72": 3.04}, "other_bonds_since_the_reactants": "Ru56–O70 formed, and Ru53–Ru65 parted"}, {"state": "intermediate 3", "is": "a minimum", "energy_eV": 0.15, "lengths_Å": {"Ru65–O72": 3.32, "Ru61–O72": 1.87, "Ru59–O72": 1.93, "Ru56–O72": 3.03}, "other_bonds_since_the_reactants": "Ru56–O70 formed, and Ru53–Ru65 parted"}, {"state": "saddle 3", "is": "a saddle", "energy_eV": 0.27, "lengths_Å": {"Ru65–O72": 2.49, "Ru61–O72": 1.91, "Ru59–O72": 1.99, "Ru56–O72": 3.12}, "angles_deg": {"Ru61–O72–Ru65": 68, "Ru59–O72–Ru65": 121, "Ru56–O72–Ru65": 124}, "imaginary_wavenumber_per_cm": 140, "bonded_neighbours_Å": {"Ru56": "O70 2.01, 10 Ru at 2.59 to 2.73", "Ru59": "O76 1.88, O72 1.99, 8 Ru at 2.57 to 2.88", "Ru61": "O72 1.91, O67 2.05, 9 Ru at 2.51 to 2.79", "Ru65": "O66 1.78, O67 1.93, Ru55 2.50, Ru61 2.51, Ru60 2.69, Ru53 2.70", "O72": "Ru61 1.91, Ru59 1.99"}, "bader_charges_e": {"Ru56": 0.27, "Ru59": 0.73, "Ru61": 0.54, "Ru65": 0.98, "O72": -0.8}, "moments_muB": {"cell": -0.16, "Ru56": 0.0, "Ru59": 0.0, "Ru61": 0.01, "Ru65": -0.08, "O72": 0.0}, "work_function_eV": 6.44, "dipole_e_Å": -0.8, "other_bonds_since_the_reactants": "Ru56–O70 formed"}, {"state": "the path's end", "is": "a minimum", "energy_eV": -0.15, "lengths_Å": {"Ru65–O72": 2.01, "Ru61–O72": 1.98, "Ru59–O72": 2.09, "Ru56–O72": 3.21}, "bonded_neighbours_Å": {"Ru56": "O70 2.01, 10 Ru at 2.55 to 2.75", "Ru59": "O76 1.86, O72 2.09, 8 Ru at 2.58 to 2.88", "Ru61": "O72 1.98, O67 2.03, 9 Ru at 2.40 to 2.82", "Ru65": "O66 1.76, O67 1.97, O72 2.01, Ru61 2.40, Ru53 2.67, Ru55 2.70, Ru60 3.02", "O72": "Ru61 1.98, Ru65 2.01, Ru59 2.09"}, "bader_charges_e": {"Ru56": 0.27, "Ru59": 0.69, "Ru61": 0.51, "Ru65": 1.17, "O72": -0.84}, "moments_muB": {"cell": -0.02, "Ru56": 0.01, "Ru59": 0.0, "Ru61": 0.0, "Ru65": -0.02, "O72": 0.0}, "work_function_eV": 6.25, "dipole_e_Å": -0.71, "other_bonds_since_the_reactants": "Ru56–O70 formed"}, {"state": "the surface after the step", "is": "a minimum", "bonded_neighbours_Å": {"Ru56": "O70 2.01, 10 Ru at 2.56 to 2.70", "Ru59": "O75 2.00, O68 2.03, 8 Ru at 2.47 to 2.92", "Ru61": "O73 2.00, O68 2.02, 8 Ru at 2.47 to 2.92"}, "bader_charges_e": {"Ru56": 0.29, "Ru59": 0.56, "Ru61": 0.57}, "moments_muB": {"cell": 0.0, "Ru56": 0.0, "Ru59": 0.03, "Ru61": -0.03}, "work_function_eV": 6.2, "cell's_moment_by_method_muB": {"r²SCAN+rVV10": 0.0, "rev-vdW-DF2": 0.0, "RPBE": 0.0}, "dipole_e_Å": -0.66}, {"state": "the leaving gas", "is": "a molecule of RuO₃", "lengths_Å": {"Ru65–O72": 1.68}, "bonded_neighbours_Å": {"Ru65": "O72 1.68, O66 1.68, O67 1.68", "O72": "Ru65 1.68"}, "bader_charges_e": {"Ru65": 1.88, "O72": -0.63}, "homo_lumo_gap_eV": {"r²SCAN+rVV10": 1.57}}]}, "structures": {"about": "Positions in Å of the reacting groups and the atoms that hold them, with the vacuum along +z. The minima and saddles are r²SCAN+rVV10's. The slab is periodic in its plane, so two bonded atoms may be printed a cell apart.", "the path's start": "Ru53 -1.36 5.34 13.14; Ru55 1.37 5.31 12.93; Ru56 -1.37 9.49 12.96; Ru59 -2.82 7.51 13.87; Ru60 -0.04 3.07 14.01; Ru61 0.07 7.49 13.79; Ru62 2.73 3.17 13.82; Ru63 2.66 7.40 13.91; Ru65 0.51 5.41 15.20; O66 -0.19 3.91 15.82; O67 1.23 7.19 15.39; O72 -1.31 8.58 14.73", "saddle 1": "Ru53 -1.36 5.34 13.14; Ru55 1.35 5.34 12.91; Ru56 -1.35 9.49 13.04; Ru59 -2.86 7.51 13.87; Ru60 -0.03 3.10 14.03; Ru61 0.11 7.46 13.79; Ru62 2.55 3.25 13.77; Ru63 2.68 7.40 13.91; Ru65 0.47 5.39 15.21; O66 -0.24 3.90 15.85; O67 1.28 7.14 15.39; O72 -1.31 8.44 14.76", "saddle 2": "Ru53 -1.42 5.34 13.04; Ru55 1.34 5.36 12.86; Ru56 -1.36 9.57 13.05; Ru59 -2.86 7.52 13.89; Ru60 -0.03 3.15 13.97; Ru61 0.11 7.42 13.85; Ru62 2.52 3.27 13.77; Ru63 2.70 7.39 13.94; Ru65 0.98 5.35 15.25; O66 -0.03 4.01 15.81; O67 1.34 7.21 15.46; O72 -1.32 8.00 14.96", "saddle 3": "Ru53 -1.38 5.34 13.11; Ru55 1.34 5.38 12.95; Ru56 -1.38 9.54 12.96; Ru59 -2.76 7.52 13.95; Ru60 -0.06 3.10 13.99; Ru61 0.02 7.52 13.82; Ru62 2.71 3.18 13.77; Ru63 2.71 7.42 13.91; Ru65 0.30 5.47 15.22; O66 -0.28 3.89 15.82; O67 1.32 7.09 15.35; O72 -1.25 7.41 15.24", "the path's end": "Ru53 -1.37 5.34 13.10; Ru55 1.33 5.38 13.00; Ru56 -1.38 9.52 12.96; Ru59 -2.77 7.50 13.94; Ru60 -0.03 3.10 13.88; Ru61 0.04 7.57 13.76; Ru62 2.73 3.19 13.76; Ru63 2.75 7.41 13.92; Ru65 0.02 5.75 15.34; O66 -0.04 4.03 15.68; O67 1.29 7.26 15.34; O72 -1.19 7.35 15.30"}, "notes_on_the_results": {"doubts": ["In r²SCAN+rVV10 this slab is slightly lower with weak magnetic moments, which are probably an artefact of the functional.", "The program warned of the electronic state or energy of intermediate 2 (changed order)."]}, "run_times": ["search for an adatom's site with the learned potential PET-MAD and D3(BJ), 2 runs (76 atoms): 645 to 740 s each on 16 vCPUs (AMD EPYC, Intel Xeon).", "r²SCAN+rVV10 relaxation, with the learned potential PET-MAD choosing the steps, 15 runs (72 to 76 atoms): 466 to 3,357 s each on 16 vCPUs (AMD EPYC, AMD EPYC 9755, Intel Xeon, Intel Xeon 6975P-C, Intel Xeon Platinum 8488C).", "r²SCAN+rVV10 single point, with a search for lower electronic states, 23 runs (72 to 76 atoms): 1,415 to 7,645 s each on 16 vCPUs (AMD EPYC, AMD EPYC 9755, Intel Xeon, Intel Xeon 6975P-C).", "r²SCAN+rVV10 relaxations of a molecule in the DFT code, from several shapes and spins (4 atoms): 641 s on 8 vCPUs (AMD EPYC).", "starts for a second search with the learned potential PET-MAD and D3(BJ), 2 runs (76 atoms): 187 to 188 s each on 8 vCPUs (Intel Xeon).", "searches for saddles and their ends with a learned potential, and not DFT, 7 runs (76 atoms): 20 to 78 s each on one shared H100.", "single points on a second search's paths with the learned potential PET-MAD and D3(BJ), 2 runs (76 atoms): 89 to 95 s each on 4 vCPUs (Intel Xeon).", "search for the step's paths with the learned potential PET-MAD and D3(BJ), 2 runs (76 atoms): 1,519 to 2,056 s each on 16 vCPUs (AMD EPYC).", "r²SCAN+rVV10 search for saddles and their ends in the DFT code, with the learned potential PET-MAD choosing the steps (76 atoms): 35,843 s on 16 vCPUs (Intel Xeon).", "relaxations with the learned potential PET-MAD and D3(BJ) (72 atoms): 392 s on 8 vCPUs (Intel Xeon).", "r²SCAN+rVV10 relaxation of a molecule in the DFT code, with the learned potential PET-MAD choosing the steps, 2 runs (4 atoms): 24 to 32 s each on 8 vCPUs (AMD EPYC, AMD EPYC 9755).", "r²SCAN+rVV10 single point of a molecule in the DFT code, with a search for lower electronic states, 2 runs (4 atoms): 58 to 66 s each on 8 vCPUs (AMD EPYC, AMD EPYC 9755).", "rev-vdW-DF2 single point of a molecule in the DFT code, with a search for lower electronic states (4 atoms): 26 s on 8 vCPUs (AMD EPYC 9755).", "RPBE single point of a molecule in the DFT code, with a search for lower electronic states (4 atoms): 16 s on 8 vCPUs (AMD EPYC 9755).", "rev-vdW-DF2 single point, with a search for lower electronic states, 2 runs (76 atoms): 469 to 744 s each on 16 vCPUs (AMD EPYC 9755, Intel Xeon Platinum 8488C).", "RPBE single point, with a search for lower electronic states, 2 runs (76 atoms): 469 to 581 s each on 16 vCPUs (AMD EPYC 9755, Intel Xeon 6975P-C).", "rev-vdW-DF2 single points on 5 structures in the DFT code, with a search for lower electronic states (76 atoms): 2,960 s on 16 vCPUs (AMD EPYC 9755).", "RPBE single points on 5 structures in the DFT code, with a search for lower electronic states (76 atoms): 2,871 s on 16 vCPUs (AMD EPYC 9755).", "r²SCAN+rVV10 force constants by finite differences in the DFT code, 6 runs (72 to 76 atoms): 3,511 to 10,640 s each on 16 vCPUs (AMD EPYC 9755, Intel Xeon 6975P-C).", "r²SCAN+rVV10 force constants by finite differences in the DFT code (4 atoms): 109 s on 8 vCPUs (AMD EPYC 9755).", "relaxations with a learned potential, and not DFT (76 atoms): 1 s on one shared H100."]}